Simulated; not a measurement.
{"formula": "Y4OsBr4", "space_group": "C2/c", "property": "dielectric response", "method": {"name": "r²SCAN perturbation theory for the field, and r²SCAN+rVV10 finite displacements for the vibrations, at 0 K", "program": "dft", "known_error": "In our tests against measurements, in r²SCAN, electronic permittivities over 5, in transition metals' compounds, were typically 16% too high (12 crystals), and static ones under 20 in those compounds were 13% off (10, mostly measured at room temperature)."}, "notes": ["In our tests on crystals that have gaps under 1.5 eV and no Pb or Bi, the electronic permittivity was up to 40% off.", "The indices and the reflectance, at normal incidence, hold well below the gap and above the vibrations, and the polarisability is by Clausius and Mossotti's relation. A single permittivity is a mean over directions, and the single index and the reflectance follow from the mean electronic permittivity. The principal indices are listed lowest first, and the birefringence is their spread.", "Tensors have x along a and y in the plane of a and b, and a Born tensor is that of the atom at its site's listed position, with a row for each direction of the field. An element's sites are numbered in the structure's order.", "The listed frequencies are harmonic, at Γ and transverse, with each degenerate set given once. Stability away from Γ wasn't calculated.", "The values leave out spin–orbit coupling.", "The remaining notes are on the crystal's structure and ground state.", "With spin–orbit coupling a gap in r²SCAN+rVV10 is usually too narrow, so it needn't be nearer the real one than the gap without."], "caution": "Some of these results are doubtful; see the notes after them.", "values": {"static_permittivity": 13.4, "electronic_permittivity": 7.67, "ionic_permittivity": 5.68, "refractive_index": 2.77, "principal_refractive_indices": [2.581, 2.587, 3.109], "birefringence": 0.528, "reflectance_below_the_gap": 0.22, "electronic_polarisability_Å3_per_formula_unit": 42.0, "static_permittivity_tensor": [[10.9, 0, 0], [0, 10.7, 0], [0, 0, 18.5]], "electronic_permittivity_tensor": [[6.7, 0, -0.08], [0, 6.66, 0], [-0.08, 0, 9.66]], "born_charges_e": [{"site": "Y1", "mean": 2.68, "tensor": [[2.39, 0.78, -0.05], [0.61, 2.56, -0.31], [-0.03, -0.09, 3.09]]}, {"site": "Y2", "mean": 2.66, "tensor": [[2.54, 0.66, 0], [0.75, 2.34, 0.45], [0.18, 0.15, 3.08]]}, {"site": "Os", "mean": -4.74, "tensor": [[-3.29, 0, -0.08], [0, -3.25, 0], [-0.33, 0, -7.68]]}, {"site": "Br1", "mean": -1.48, "tensor": [[-1.59, -0.92, 0.06], [-1.0, -1.69, -0.09], [0.2, 0.23, -1.17]]}, {"site": "Br2", "mean": -1.49, "tensor": [[-1.7, -0.97, 0.03], [-0.95, -1.59, -0.02], [-0.18, -0.2, -1.17]]}], "infrared_active_frequencies_cm-1": [57, 69, 77, 79, 83, 97, 110, 115, 119, 121, 132, 140, 141, 142, 146, 154, 157, 164, 167, 179, 183, 192, 193, 198], "permittivity_that_each_adds": [0.0, 0.1, 0.04, 0.33, 0.16, 0.0, 0.1, 0.02, 0.01, 0.02, 0.0, 0.36, 0.47, 1.99, 0.16, 0.32, 0.09, 0.34, 0.34, 0.41, 0.33, 0.04, 0.04, 0.0], "other_optical_frequencies_cm-1": [52, 65, 68, 80, 90, 93, 100, 101, 112, 114, 122, 123, 125, 128, 131, 131, 131, 145, 147, 149, 155, 162, 163, 190, 192, 201, 221], "highest_polar_longitudinal_frequency_cm-1": 212}, "structure": {"cell": {"a": 12.519, "b": 12.398, "c": 6.568, "beta": 90.88}, "sites": [["Y", "8f", 0.0764, 0.1763, 0.4899], ["Y", "8f", 0.1751, 0.0763, 0.0101], ["Os", "4e", 0, 0.9945, 0.25], ["Br", "8f", 0.1184, 0.3045, 0.0947], ["Br", "8f", 0.1933, 0.388, 0.5964]], "relaxed_in": "r²SCAN+rVV10", "starting_structure": "a calculated one from the Materials Project"}, "ground_state": {"method": "r²SCAN+rVV10", "program": "dft", "energy_above_hull_meV_per_atom": 0, "magnetic_order": "none"}, "notes_on_the_results": {"notes": ["The least direct gap is only 0.93 eV in r²SCAN+rVV10, whose gaps are usually too narrow, so the electronic permittivity and the figures that grow with it may be too large. In our tests r²SCAN's ε∞ was 7% above measurement in GaAs, but 29% in Cu₂O, whose band edge has d states.", "Of the 5.68 that the ions add to the mean permittivity, 1.99 comes from the vibration at 142 cm⁻¹ (kinetic energy 49% Os and 44% Y) and 0.47 from that at 141 cm⁻¹ (74% Br, 15% Os and 11% Y). The lowest vibration that adds 0.1 or more is at 79 cm⁻¹ (77% Br, 12% Os and 12% Y), and adds 0.33. The polar vibrations' mean frequency, weighted by what each adds and taken over inverse squares, is 134 cm⁻¹. That leaves out those under 77 cm⁻¹, which together add only 0.10.", "The lowest optical vibration's kinetic energy is 58% Br and 41% Y, and the highest one's 96% Y.", "The structure's symmetry forbids piezoelectricity.", "The remaining notes are on the crystal's structure and ground state.", "At its size, the gap in r²SCAN+rVV10 is typically 20 to 40% too narrow, by our tests, and can be under half the real one."]}, "run_times": {"this_property": ["r²SCAN+rVV10 finite-difference Γ-point phonons with their ground state (18 atoms, 48 k-points): 2.9 min on 16 vCPUs (AMD EPYC).", "r²SCAN DFPT permittivity and Born charges with their ground state (18 atoms, 48 k-points, further k-points of its own for the field's response): 2.6 min on 16 vCPUs (Intel Xeon).", "Together these used 88 vCPU-minutes."]}}